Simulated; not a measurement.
{"formula": "MnPSe3", "space_group": "R-3", "property": "refractive index and optical absorption", "method": {"name": "r²SCAN+rVV10 by independent particles, moved to HSE06's gap, without excitons, local fields, phonons or spin–orbit coupling", "program": "dft", "known_error": "We have no test on magnets, and in our tests on 54 other crystals with direct gaps over 1.2 eV, it missed the refractive index measured below the gap by 3% on average."}, "notes": ["In a magnet one shift for all transitions is crude, and those within an ion's own shell, which colour many such crystals, are missing. Local fields would lower the index and the absorption most for light polarised perpendicular to its layers. In our tests on four layered semiconductors, that index less the one within the layers was 0.2 to 0.6 too high, so a large birefringence may be half the real one, and a small one many times too small or of the wrong sign.", "The onsets share the error of HSE06's gap. In our tests on eight chalcogenides of divalent manganese, HSE06 missed the measured gap by 0.3 eV on average, and was about 1 eV too narrow in the one oxide.", "Coordinates of k are in the reciprocal axes of the conventional cell.", "The remaining notes are on the crystal's structure and ground state.", "Without a U, the gap in r²SCAN+rVV10 of a compound with moments on an open d shell can be several times too narrow.", "r²SCAN+rVV10 can choose the wrong magnetic order, or give one to a crystal that really has none."], "values": {"refractive_index_at_long_wavelengths": 2.71, "electronic_permittivity": 7.33, "refractive_index_at_589_nm": 2.97, "refractive_index_at_589_nm_by_polarisation": {"across c": 3.15, "along c": 2.58}, "birefringence_at_long_wavelengths": 0.423, "birefringence_at_589_nm": 0.561, "abbe_number": null, "onset_of_direct_absorption_at_1_per_μm_eV": 2.46, "onset_above_band_gap_eV": 0.04, "onset_of_direct_absorption_at_10_per_μm_eV": 3.01, "direct_absorption_at_589_nm_per_μm": 0, "efficiency_of_an_ideal_solar_cell_0.5_μm_thick_by_direct_absorption_percent": 12.9}, "structure": {"cell": {"a": 6.354, "c": 20.071}, "sites": [["Mn", "6c", 0, 0, 0.1675], ["P", "6c", 0, 0, 0.4446], ["Se", "18f", -0.0009, 0.3351, 0.2512]], "relaxed_in": "r²SCAN+rVV10", "starting_structure": "a calculated one from the Materials Project"}, "ground_state": {"method": "r²SCAN+rVV10", "program": "dft", "energy_above_hull_meV_per_atom": 0, "magnetic_order": "antiferromagnetic"}, "notes_on_the_results": {"notes": ["Every transition is moved up by 0.79 eV, which makes the least direct gap 2.44 eV, as in HSE06. That is also its band gap, to within 0.02 eV.", "The transition across r²SCAN+rVV10's least direct gap, at a point near k = (0.65, −0.32, 0.59), is weak: its Kane energy 2|p|²/m is 0.03 eV, as a mean over polarisations (0.04 across c and 0.02 along c). The first transition at that point whose mean Kane energy is 1 eV or more lies 1.71 eV higher.", "Some polarisation reaches 1 per μm at 2.45 eV, and at 2.59 eV all of them do, a spread of 0.14 eV. By axis, it is first reached at 2.45 eV across c and 2.59 eV along c.", "Up to 9 eV, the mean ε₂, smoothed, has peaks of 9.4 at 4.1 eV, 9.5 at 5.4 eV, 10 at 5.9 eV and 8.9 at 7.2 eV.", "The mean index rises by 0.3405 from 656 to 486 nm, for an Abbe number of 5.8, which doesn't count, since the crystal absorbs at or near those wavelengths.", "Sunlight (AM1.5G) offers 7.2 mA/cm² above the band gap of 2.42 eV, of which a film 500 nm thick on a mirror, with no reflection at its front, absorbs 6.6. With only the radiative loss of a perfect absorber with that gap, a film's efficiency would be 12.9%."]}, "run_times": {"this_property": ["HSE06 single point with band energies (10 atoms, 36 k-points, bands at 3 k-points, spin-polarised): 99 s on 16 vCPUs (AMD EPYC).", "r²SCAN+rVV10 single point with independent-particle optics, 2 runs (10 atoms, 196 k-points, spin-polarised): 47 s (1 k-point for the optics, 28 empty bands) and 4.3 min (54 empty bands) on 16 vCPUs.", "Together these used 1.8 vCPU-hours."]}}